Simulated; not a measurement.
{"formula": "Ag4Au2Ga", "space_group": "Cmmm", "property": "relaxed structure and formation energy", "method": {"name": "r²SCAN", "program": "dft", "known_error": "On alloys and other crystals with few anions or none in our tests, it missed measured formation enthalpies by 0.05 eV per atom and volumes by 1.5% on average. Its competing phases and elements may have used any of our builds. Put on one zero, their energies agreed within 0.13 meV per atom in nine of ten, but about one magnetic run in fifty ended in another state."}, "notes": ["A learned potential took the relaxation's first steps, and DFT finished it. No distortion of lower symmetry was looked for, except any that an order of spins or orbitals brings, so the crystal may be unstable against one.", "The values with spin–orbit coupling rest on a further run, with no atom moved. All the others leave it out.", "The hull is built from a list of measured and predicted phases of these elements, in the same method. Most of those were relaxed by a learned potential and then loosely by DFT, which in a few left the potential's cell as it was.", "In our tests the cohesive energies of 22 transition metals missed by 0.4 eV per atom on average, and a compound carries its elements' errors in proportion.", "The states at the Fermi level are averaged over about 0.1 eV.", "A label such as Ag1 counts that element's sites, in the structure's order.", "The formation energy is relative to fcc Ag, fcc Au and α-Ga.", "Our list of phases has no other structure of this formula, so none was compared."], "structure": {"cell": {"a": 7.69, "b": 8.159, "c": 4.095}, "sites": [["Ag", "4e", 0.25, 0.25, 0], ["Ag", "4h", 0.3159, 0, 0.5], ["Au", "4j", 0, 0.2, 0.5], ["Ga", "2a", 0, 0, 0]], "relaxed_in": "r²SCAN", "before_relaxation": {"source": "a calculated one from the Alexandria database", "space_group": "Cmmm", "cell": {"a": 7.749, "b": 8.216, "c": 4.165}, "sites": [["Ag", "4e", 0.25, 0.25, 0], ["Ag", "4h", 0.3131, 0, 0.5], ["Au", "4j", 0, 0.2014, 0.5], ["Ga", "2a", 0, 0, 0]]}}, "values": {"formation_energy_eV_per_atom": -0.014, "energy_above_hull_meV_per_atom": 84, "cohesive_energy_eV_per_atom": 3.04, "band_gap_eV": 0.0, "states_at_fermi_level_per_eV_per_atom": 0.27, "unenhanced_sommerfeld_coefficient_mJ_per_K2_per_mol_of_atoms": 0.63, "density_g_per_cm3": 11.57, "volume_Å3_per_atom": 18.35, "magnetic_order": "none", "formation_energy_with_spin_orbit_eV_per_atom": -0.018, "band_gap_with_spin_orbit_eV": 0.0, "states_at_fermi_level_with_spin_orbit_per_eV_per_atom": 0.27, "dimensions_of_bonding": 3, "is_polar": false, "nearest_neighbours_Å": {"Au–Ga": 2.62, "Ag–Ga": 2.8, "Ag–Au": 2.83}, "neighbours": {"Ag1": "2 Ga at 2.80 Å, 4 Au at 2.84 Å and 4 Ag at 2.93 Å", "Ag2": "4 Au (2 at 2.83 and 2 at 2.93 Å), 5 Ag (1 at 2.83 and 4 at 2.93 Å) and 2 Ga at 3.18 Å", "Au": "2 Ga at 2.62 Å and 8 Ag (2 at 2.83, 4 at 2.84 and 2 at 2.93 Å)", "Ga": "4 Au at 2.62 Å and 8 Ag (4 at 2.80 and 4 at 3.18 Å) [distorted cuboctahedron]"}, "shortest_distances_of_other_pairs_Å": {"Au–Au": 3.26}, "lowest_mixture_of_other_formulas": [{"formula": "Ag3Au", "space_group": "Pm-3m", "share_of_atoms": 0.762, "formation_energy_eV_per_atom": -0.059, "structure_is_from": "the Materials Project"}, {"formula": "AuGa2", "space_group": "Fm-3m", "share_of_atoms": 0.143, "formation_energy_eV_per_atom": -0.225, "structure_is_from": "the Materials Project"}, {"formula": "AuGa", "space_group": "Pnma", "share_of_atoms": 0.095, "formation_energy_eV_per_atom": -0.219, "structure_is_from": "the Materials Project"}], "energy_above_that_mixture_meV_per_atom": 84}, "notes_on_the_results": {"notes": ["No lower state came from starting with parallel spins."]}, "run_times": {"relaxation_and_ground_state": ["The learned potential PET-MAD, first guess at the structure, which DFT may not use (7 atoms): 12 s on 4 vCPUs (Intel Xeon).", "r²SCAN single point, 5 runs (7 atoms): from 9 s (250 k-points, light settings) to 21 s (700 k-points) on 4 vCPUs, summing to 66 s.", "r²SCAN relaxation, 2 runs (7 atoms, 5 steps): 12 s (300 k-points) and 18 s (700 k-points) on 16 vCPUs.", "r²SCAN single point with band energies (7 atoms, 350 k-points, bands at 274 k-points): 8 s on 16 vCPUs (Intel Xeon).", "r²SCAN single point with density of states (7 atoms, 175 k-points, 1,400-point k-mesh for the density of states): 16 s on 4 vCPUs (Intel Xeon).", "r²SCAN+SOC single point with density of states (7 atoms, 175 k-points, 1,400-point k-mesh for the density of states): 15 s on 16 vCPUs (AMD EPYC).", "Together these used 20 vCPU-minutes."]}}